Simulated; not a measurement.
{"step": "Sc(Me-amd)2* → Sc(CH3NC(CH3)NCH2)(Me-amd)* + H*", "abbreviations": {"Me-amd": "N,N'-dimethylacetamidinate, C4H9N2"}, "face": "Al₃Sc(111)", "about": "Part of a network of reactions for the thermal atomic layer deposition of Al3Sc on itself. The slab was cut from the crystal at rev-vdW-DF2's lattice (a = 4.094 Å), and is 7.3 Å thick, with its lowest 50% of atoms held and Al and Sc outermost. In rev-vdW-DF2 it had the lowest surface energy of 9 endings of 5 low-index faces that aren't polar, each in its smallest cell, at chemical potentials midway between those of the film's equilibria with its two neighbouring solids. In rev-vdW-DF2's tests of this slab with Cl, CO and an adatom, a finer k-mesh than the energies' moved an energy of adsorption by up to 0.03 eV (2.3%), a wider cell (where the site was the same) by 0.04 eV (2.8%), and more held layers by 0.11 eV (7.6%), where the percentages are of those energies' mean size.", "method": "Plane-wave PAW DFT in our DFT code. rev-vdW-DF2 made the structures and vibrations, from starts that learned potentials proposed, and r²SCAN+rVV10, optB88-vdW and RPBE are single points on those structures. optB88-vdW is close kin to rev-vdW-DF2, so their agreement shows little, and RPBE has no dispersion, so it binds large fragments too weakly. A star marks what is adsorbed. Each fragment is alone in its cell on a clean face, where a film that grows is crowded and rough. Energies are electronic, with no zero-point energy unless they say so. The slab is Al84Sc28, with its lowest 56 atoms held, in a cell of 2.03 nm² by 25 Å, with a dipole correction. Its k-mesh is 2×2 shifted for structures and 2×2 shifted for energies, which are extrapolated from a Gaussian smearing of 0.2 eV. Each energy had a search for lower electronic states. rev-vdW-DF2's also tested for a magnet, and the other methods have spin only where it found one. Wavenumbers are with the slab held still, so by the reduced mass the stretch of a bond to one of its atoms is too low, by up to about half where that atom is much the lighter. Reactants and products are each at their lowest found, and apart, from runs that aren't among those timed here. Atoms count as bonded within 1.22 times the sum of their covalent radii plus 0.1 Å, and hollows of different stacking aren't told apart.", "search": "The learned potential PET-MAD began 18 scans and 40 guesses with the bonds half made, and refined the lowest, which it also tried at 24 other places. Another learned potential climbed from 32 copies of the lowest tops. DFT tried 4 of the lowest paths, and a lower one may exist. Moves between sites and conformers are taken to be faster than the step. One calculator jumped between all these structures, which is the likely cause of any warning on its trajectory's energy.", "known_errors": ["Against 15 barriers of small molecules on Ru, Rh, Ir and NiAl, derived from measurements (three are those of functionals that match molecular beams, one of them RPBE), the mean absolute error was 0.41 eV (46% of the mean size) in rev-vdW-DF2, 0.50 (55%) in r²SCAN+rVV10, 0.35 (39%) in optB88-vdW and 0.16 (18%) in RPBE. On average rev-vdW-DF2 put the 7 from the gas 0.56 eV (77%) too low, the 5 splittings on the surface 0.29 eV (31%) too low and the 3 recombinations 0.28 eV (22%) too high. In rev-vdW-DF2, 29 differences between them of over 0.2 eV (0.87 on average) were 58% off, and 86% had the right sign. So rev-vdW-DF2 missed our pass mark (0.2 eV and 25%, with differences under 50% off and 85% right in sign). RPBE met it. Trends between faces are barely tested. No measured case had a halogen, a precursor or a large ligand, or was on Mo or a silicide.", "In all 26 whole reactions that were checked against tabulated enthalpies (of metal halides, carbonyls and RuO₄), all four methods put the way from the gaseous precursor to the film too far uphill, by a mean 1.6 to 1.9 eV a molecule (47% to 57% of the mean size). Their spread doesn't show this error, and how it's shared among the steps is unknown.", "A random 162 steps were searched again on PET-MAD alone, about three times as hard and from another seed. In rev-vdW-DF2 its top was over 0.1 eV lower (about 14% of a typical barrier) in 24, and that much higher in 11. Only 10 of the lower ones were converged saddles that lead to the products, and those were at most 0.5 eV lower.", "As a test of the program alone, VASP made r²SCAN+rVV10 single points on the same structures for 1099 steps of smaller fragments without spin. Its barriers differed from our DFT code's by a mean 0.004 eV (0.6% of their mean size), and by at most 0.03."], "outcome": "The top is a saddle that was converged on DFT's forces, with a negative curvature along its mode. DFT relaxations from its two sides gave the structures before and after it. Those could stop at 0.05 eV/Å, so either may be a shelf and no true minimum.", "top_above_the_reactants_eV": {"rev-vdW-DF2": 0.93, "r²SCAN+rVV10": 1.0, "optB88-vdW": 0.98, "RPBE": 1.08, "range": "0.15 eV, 15% of their mean size (0.07 eV without RPBE)"}, "reaction_energy_eV": {"rev-vdW-DF2": -0.01, "r²SCAN+rVV10": -0.04, "optB88-vdW": 0.01, "RPBE": 0.13, "range": "0.17 eV, of values near zero (0.05 eV without RPBE)", "signs": "differ, but only by RPBE's"}, "rates": {"about": "By transition-state theory, at kT/h over the highest in free energy of the top and the two sides, with no tunnelling, diffusion or count of equivalent paths. Where two fragments meet, a constant is per site, and is to be multiplied by both coverages. The adsorbate's atoms vibrate harmonically on a rigid slab, with imaginary modes and those under 50 cm⁻¹ raised to that, which understates the entropy of what is loosely bound.", "°C": [200, 300, 400], "forward": {"rev-vdW-DF2_zero_point_change_to_the_top_eV": -0.21, "rev-vdW-DF2_prefactor_over_the_top_at_300_°C_per_s": "4.3e+12", "log10_rate_constant_per_s": {"rev-vdW-DF2": [5.0, 6.4, 7.4], "r²SCAN+rVV10": [4.2, 5.7, 6.8], "optB88-vdW": [4.4, 5.9, 6.9], "RPBE": [3.3, 5.0, 6.2], "range": [1.7, 1.4, 1.2], "range_without_RPBE": [0.8, 0.7, 0.6]}}, "backward": {"rev-vdW-DF2_zero_point_change_to_the_top_eV": -0.06, "rev-vdW-DF2_prefactor_over_the_top_at_300_°C_per_s": "2.1e+13", "log10_rate_constant_per_s": {"rev-vdW-DF2": [3.9, 5.7, 6.9], "r²SCAN+rVV10": [2.9, 4.8, 6.1], "optB88-vdW": [3.6, 5.3, 6.6], "RPBE": [3.8, 5.5, 6.8], "range": [1.0, 0.9, 0.8], "range_without_RPBE": [1.0, 0.9, 0.8]}}}, "in_rev-vdW-DF2": {"apart": {"Sc(Me-amd)2*": "Sc to 3 Al and 1 Sc; N to 1 Sc", "Sc(CH3NC(CH3)NCH2)(Me-amd)*": "Sc to 2 Al and 1 Sc; C to 1 Al and 1 Sc; N to 1 Sc", "H*": "H to 2 Al and 1 Sc"}, "along_the_path": {"before": {"eV_against_the_top_on_the_structures_mesh": -0.93, "parting_C28–H30_Å": 1.1, "bonded": "Sc to 3 Al and 1 Sc; N to 1 Sc"}, "top": {"eV_against_the_top_on_the_structures_mesh": 0.0, "parting_C28–H30_Å": 1.79, "bonded": "Sc to 3 Al and 1 Sc; N to 1 Sc; C to 1 Sc; H to 1 Al and 1 Sc"}, "after": {"eV_against_the_top_on_the_structures_mesh": -0.89, "parting_C28–H30_Å": 2.89, "bonded": "Sc to 3 Al and 1 Sc; N to 1 Sc; C to 1 Al and 1 Sc; H to 2 Al and 1 Sc"}}, "at_the_top": {"bonds_to_the_slab_Å": {"Sc1–Al(s)": [2.92, 2.94, 3.22], "Sc1–Sc(s)": [3.58], "N27–Sc(s)": [2.41], "C28–Sc(s)": [2.54], "H30–Sc(s)": [1.99], "H30–Al(s)": [2.01]}, "own_bonds_Å": {"Sc1–N6": 2.14, "C2–N6": 1.45, "Sc1–C7": 2.52, "N6–C7": 1.34, "C7–C8": 1.5, "Sc1–N12": 2.16, "C7–N12": 1.34, "N12–C13": 1.45, "Sc1–N21": 2.19, "C17–N21": 1.45, "Sc1–C22": 2.71, "N21–C22": 1.32, "C22–C23": 1.5, "Sc1–N27": 2.32, "C22–N27": 1.39, "N27–C28": 1.36}, "bader_charge_e": -0.2, "bader_charges_e": {"Sc1": 1.75, "C2": 0.36, "N6": -1.2, "C7": 0.95, "C8": 0.0, "N12": -1.21, "C13": 0.35, "C17": 0.35, "N21": -1.21, "C22": 0.94, "C23": 0.0, "N27": -1.28, "C28": 0.32}, "work_function_eV": {"clean": 4.43, "with_it": 3.59}, "d_band_centre_of_the_bonded_atoms_when_clean_eV": 1.96, "largest_move_of_a_slab_atom_Å": 0.27, "wavenumbers_cm-1": "731i 31 38 41 54 66 71 80 86 89 101 131 146 148 152 163 171 177 189 234 244 248 265 269 296 326 333 368 372 383 505 535 539 559 559 560 652 781 785 929 935 940 990 1001 1047 1071 1073 1083 1084 1109 1112 1132 1145 1194 1234 1256 1324 1341 1345 1368 1387 1391 1404 1407 1413 1419 1430 1432 1437 1438 1439 1444 1449 1456 1485 1523 2867 2871 2889 2919 2923 2924 2928 2948 2996 2998 2999 3002 3004 3014 3045 3061 3095", "structure_Å": "Sc1 0.00 0.00 2.34; C2 3.06 0.32 3.75; H3 3.67 0.95 3.09; H4 3.40 0.48 4.79; H5 3.29 -0.73 3.50; N6 1.64 0.54 3.60; C7 1.09 1.75 3.79; C8 1.86 2.98 4.18; H9 2.88 2.74 4.52; H10 1.34 3.53 4.97; H11 1.94 3.65 3.31; N12 -0.23 1.79 3.52; C13 -0.97 3.03 3.63; H14 -1.01 3.39 4.67; H15 -2.00 2.86 3.29; H16 -0.55 3.84 3.01; C17 -2.83 -1.39 3.66; H18 -3.22 -0.36 3.65; H19 -3.53 -2.02 3.08; H20 -2.84 -1.75 4.71; N21 -1.50 -1.41 3.09; C22 -0.79 -2.51 2.99; C23 -1.19 -3.84 3.56; H24 -0.81 -4.67 2.94; H25 -2.28 -3.93 3.62; H26 -0.77 -3.95 4.58; N27 0.45 -2.28 2.42; C28 1.46 -3.20 2.49; H29 1.32 -4.12 3.07; H30 1.43 -4.27 1.06; H31 2.47 -2.80 2.47; Sc(s) 0.89 -2.63 0.08; Al(s) 1.54 0.23 -0.13; Al(s) -1.33 -0.72 -0.18; Al(s) -0.72 2.09 0.00; Al(s) 0.29 -5.50 -0.06"}}, "notes": ["Whatever has over nine atoms other than H is in a wider cell than the rest. Each energy is taken against its own cell's clean slab."], "run_times": ["a search for a fragment's poses with the learned potential PET-MAD (143 atoms): 1,782 s on 16 vCPUs (AMD EPYC).", "a search for a step's saddles with the learned potential PET-MAD (143 atoms): 3,079 s on 16 vCPUs (AMD EPYC).", "rev-vdW-DF2 search for a saddle and its ends in our DFT code, with the learned potential PET-MAD choosing the steps, 2 runs (143 atoms): 1,512 to 2,398 s each on 16 vCPUs (AMD EPYC).", "rev-vdW-DF2 relaxation of a slab in our DFT code (112 atoms): 53 s on 16 vCPUs (AMD EPYC).", "rev-vdW-DF2 single point on a slab in our DFT code, with a search for lower electronic states, 3 runs (112 to 143 atoms): 30 to 324 s each on 16 vCPUs (AMD EPYC).", "r²SCAN+rVV10 single point on a slab in our DFT code, with a search for lower electronic states, 2 runs (112 to 143 atoms): 126 to 204 s each on 16 vCPUs (AMD EPYC).", "optB88-vdW single point on a slab in our DFT code, with a search for lower electronic states, 2 runs (112 to 143 atoms): 43 to 75 s each on 16 vCPUs (AMD EPYC).", "RPBE single point on a slab in our DFT code, with a search for lower electronic states, 2 runs (112 to 143 atoms): 31 to 47 s each on 16 vCPUs (AMD EPYC).", "searches for saddles and their ends with a learned potential, and not DFT (143 atoms): 35 s on one shared H100.", "rev-vdW-DF2 force constants of an adsorbate by finite differences in our DFT code, 6 runs (143 atoms): 603 to 1,179 s each on 16 vCPUs (AMD EPYC)."]}